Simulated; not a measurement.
{"material": "amorphous Ti₀.₇Si₀.₃O₁.₄₅N₀.₃₆ on Si", "family": "amorphous insulators on silicon, germanium and other cubic channels", "design": {"channel": "Si", "host": "Ti", "guest": "Si", "share": 0.3, "nitrogen": 0.2}, "what": "one cell of amorphous Ti₀.₇Si₀.₃O₁.₄₅N₀.₃₆", "formula": "Ti28N14O59Si12", "method": "Quenched from the melt with the learned potential PET-MAD, which also gave the vibrations, and relaxed with its cell in r²SCAN (our DFT code). The gap with vibrations is from one snapshot, so its difference from the gap at rest is noisy. A gap is at Γ. It passes over one filled level for every 20 anions, and up to as many empty ones that are spread over fewer than ten atoms. The number of empty levels that are passed over is 0 in r²SCAN, 0 in HSE06, and in dielectric-dependent PBE0 0 at rest and 2 in the snapshot. So those four gaps may not all end on the same level. With no empty level passed over in each, and the same filled ones, the gaps would be 2.82, 3.81, 4.61 and 4.52 eV. Our DFT code is version 0.2.0, and VASP is version 6.6.1, in our patched build r10. PET-MAD gives forces in two ways, as the gradient of its energy and by a quicker direct prediction, which needn't agree with it. This cell was quenched with the gradient, and the glasses in the method's own check against measurements with the direct forces. The optical permittivity is from r²SCAN in VASP.", "check_against_measurements": {"summary": "This method failed its check, against internal photoemission from one group on 12 channels and photoemission from seven groups on silicon. Between channels, a change in the insulator's conduction edge over the channel's valence edge was 0.68 eV off (root mean square), where 0.5 was allowed and predicting no change gives 0.70. A change of insulator was 0.69 eV off for electrons, against 0.64, and 0.87 for holes, against 0.92. Without silica, both were about twice as far off as predicting no change. Against internal photoemission, the conduction edges of insulators other than silica lay 0.5 eV too low on silicon, on average, and 0.5 eV too high on germanium. Barriers for holes were 0.7 eV too high on average, and Al₂O₃'s and HfO₂'s on silicon 0.9 to 2.3 eV too high. Nine of the alloy channels weren't compared, SiGe among them. The channel's gap, which the barrier for electrons subtracts, is unchecked, as are the density, the permittivity and the bonds.", "properties": {}}, "caveats": ["By our own rule, a cell is partly crystallised if its cations' strongest Bragg peak is over half a perfect crystal's. Glassy ones have 0.15 to 0.4 of it, and some lie between.", "The hybrid's gaps of these glasses can miss those of real films by about 2 eV either way. Silica's is 9.9 eV against a measured 8.9 (Afanas'ev and Stesmans, 2000)."], "quench_ps": 14.4, "partly_crystallised": false, "density_g_cm3": 2.828, "optical_permittivity_zz": 3.926, "gap_ev": {"r2scan": 2.824, "hse06": 3.81, "dielectric_dependent_pbe0": 4.611, "dielectric_dependent_pbe0_with_vibrations": 4.623}, "cations": {"Si": {"anions_around": 4.0, "median_bond_angstrom": 1.638}, "Ti": {"anions_around": 4.571, "median_bond_angstrom": 1.867}}, "largest_force_left_ev_angstrom": 0.045, "structure_from_learned_potential": {"lattice_angstrom": [[11.871, 0.0, 0.0], [0.0, 11.871, 0.0], [0.0, 0.0, 11.871]], "sites_fractional": [["Si", 0.5165, 0.6222, 0.548], ["O", 0.5192, 0.5878, 0.103], ["O", 0.032, 0.9147, 0.8343], ["O", 0.2054, 0.0138, 0.9621], ["O", 0.2709, 0.2094, 0.6153], ["Si", 0.9629, 0.0179, 0.5237], ["Si", 0.8653, 0.7572, 0.1378], ["O", 0.6296, 0.9054, 0.0519], ["O", 0.7234, 0.1316, 0.6884], ["O", 0.1869, 0.5799, 0.1246], ["O", 0.0875, 0.0696, 0.5458], ["Ti", 0.8429, 0.2039, 0.6368], ["Ti", 0.11, 0.678, 0.0251], ["O", 0.3357, 0.4313, 0.0124], ["O", 0.8534, 0.8993, 0.1299], ["N", 0.015, 0.4434, 0.3443], ["Ti", 0.3848, 0.8805, 0.3815], ["Ti", 0.1819, 0.9095, 0.8634], ["O", 0.4621, 0.0024, 0.4264], ["Si", 0.1097, 0.5063, 0.7968], ["O", 0.595, 0.5117, 0.5696], ["O", 0.8156, 0.4904, 0.1899], ["Si", 0.9305, 0.62, 0.6491], ["Ti", 0.3455, 0.4748, 0.4271], ["O", 0.248, 0.7772, 0.7452], ["Ti", 0.3202, 0.6404, 0.7549], ["O", 0.979, 0.1211, 0.2763], ["O", 0.9101, 0.9688, 0.6396], ["O", 0.2723, 0.9156, 0.2827], ["O", 0.1876, 0.8157, 0.0034], ["O", 0.0847, 0.3855, 0.8539], ["Ti", 0.0598, 0.4749, 0.492], ["Ti", 0.6117, 0.0345, 0.3817], ["O", 0.465, 0.8879, 0.6829], ["N", 0.9818, 0.9185, 0.4191], ["N", 0.9765, 0.7052, 0.0743], ["Ti", 0.799, 0.3104, 0.1144], ["Ti", 0.7182, 0.009, 0.1572], ["O", 0.0483, 0.3334, 0.5643], ["Ti", 0.9368, 0.7528, 0.4148], ["O", 0.9417, 0.7359, 0.7155], ["N", 0.7533, 0.1646, 0.1483], ["N", 0.877, 0.3057, 0.2632], ["Ti", 0.1414, 0.2136, 0.5363], ["Si", 0.6949, 0.8229, 0.5499], ["O", 0.6909, 0.8615, 0.6825], ["O", 0.8075, 0.867, 0.8835], ["Si", 0.5783, 0.8953, 0.7579], ["Ti", 0.9071, 0.8758, 0.7647], ["Ti", 0.2496, 0.4507, 0.1548], ["Ti", 0.5012, 0.8879, 0.1531], ["O", 0.2461, 0.9859, 0.7356], ["Ti", 0.0511, 0.2846, 0.2828], ["N", 0.4379, 0.6015, 0.4317], ["N", 0.1422, 0.3186, 0.1591], ["Ti", 0.678, 0.5638, 0.1408], ["Ti", 0.8046, 0.1654, 0.314], ["Si", 0.6153, 0.1513, 0.7696], ["O", 0.8785, 0.3223, 0.9839], ["Ti", 0.9875, 0.2731, 0.8915], ["O", 0.3729, 0.934, 0.0903], ["O", 0.5129, 0.2011, 0.6941], ["O", 0.0809, 0.9091, 0.2159], ["O", 0.3531, 0.3286, 0.8094], ["O", 0.6275, 0.5894, 0.2798], ["O", 0.9739, 0.6188, 0.5169], ["N", 0.4607, 0.7785, 0.267], ["O", 0.2315, 0.5165, 0.7346], ["O", 0.1908, 0.096, 0.1543], ["N", 0.7836, 0.0081, 0.3013], ["O", 0.2032, 0.5072, 0.479], ["N", 0.5727, 0.0018, 0.2301], ["O", 0.6654, 0.3834, 0.0606], ["O", 0.5882, 0.0224, 0.8117], ["O", 0.8155, 0.7709, 0.5143], ["Ti", 0.3129, 0.8869, 0.6482], ["N", 0.549, 0.4617, 0.8892], ["O", 0.1038, 0.6071, 0.885], ["Ti", 0.3899, 0.2888, 0.6638], ["Ti", 0.7393, 0.4736, 0.5558], ["O", 0.5821, 0.7992, 0.8574], ["O", 0.6708, 0.1782, 0.3913], ["O", 0.4018, 0.3808, 0.5413], ["O", 0.9353, 0.2125, 0.7585], ["O", 0.0559, 0.1821, 0.9909], ["O", 0.1575, 0.2425, 0.3885], ["O", 0.5967, 0.7307, 0.5294], ["O", 0.3765, 0.648, 0.8926], ["O", 0.654, 0.2431, 0.8667], ["O", 0.8733, 0.7418, 0.2789], ["O", 0.4819, 0.2681, 0.9884], ["Si", 0.8745, 0.4424, 0.3066], ["Ti", 0.9457, 0.9731, 0.2599], ["O", 0.8848, 0.1312, 0.4976], ["N", 0.7419, 0.6977, 0.0807], ["O", 0.2679, 0.2259, 0.989], ["N", 0.2696, 0.862, 0.4935], ["Ti", 0.6958, 0.8032, 0.9615], ["O", 0.4338, 0.6406, 0.6551], ["Ti", 0.453, 0.5402, 0.9703], ["Si", 0.3602, 0.3099, 0.9435], ["Ti", 0.4726, 0.62, 0.2726], ["Si", 0.5932, 0.3399, 0.9472], ["N", 0.3552, 0.4813, 0.2669], ["O", 0.7803, 0.3371, 0.6048], ["O", 0.67, 0.9342, 0.4806], ["O", 0.8047, 0.5706, 0.6537], ["Si", 0.1647, 0.2017, 0.0735], ["O", 0.0923, 0.7361, 0.3774], ["O", 0.7977, 0.4805, 0.414], ["Ti", 0.2202, 0.9491, 0.1102], ["Ti", 0.1463, 0.8736, 0.3768], ["O", 0.0174, 0.5242, 0.6947]]}, "structure_after_r2scan": {"lattice_angstrom": [[12.189, -0.106, 0.004], [-0.106, 11.762, -0.096], [0.004, -0.096, 11.539]], "sites_fractional": [["Si", 0.5255, 0.6013, 0.5618], ["O", 0.5268, 0.5898, 0.1061], ["O", 0.0323, 0.9287, 0.8435], ["O", 0.2234, 0.016, 0.954], ["O", 0.282, 0.1954, 0.6102], ["Si", 0.966, 0.0245, 0.5224], ["Si", 0.8651, 0.7562, 0.1308], ["O", 0.6336, 0.8952, 0.0512], ["O", 0.7163, 0.1261, 0.6884], ["O", 0.1841, 0.5834, 0.1303], ["O", 0.0835, 0.0831, 0.5519], ["Ti", 0.8387, 0.1936, 0.6427], ["Ti", 0.1099, 0.6802, 0.0299], ["O", 0.3382, 0.437, 0.0113], ["O", 0.8566, 0.8987, 0.1198], ["N", 0.0083, 0.4423, 0.353], ["Ti", 0.3787, 0.8836, 0.3769], ["Ti", 0.181, 0.9112, 0.8581], ["O", 0.4519, 0.0101, 0.4273], ["Si", 0.1089, 0.5065, 0.7952], ["O", 0.5931, 0.4843, 0.5838], ["O", 0.8141, 0.4902, 0.1975], ["Si", 0.9312, 0.6252, 0.6511], ["Ti", 0.343, 0.4841, 0.4271], ["O", 0.2505, 0.7764, 0.7444], ["Ti", 0.3204, 0.639, 0.758], ["O", 0.9814, 0.1242, 0.265], ["O", 0.9088, 0.9812, 0.6415], ["O", 0.2706, 0.9139, 0.2741], ["O", 0.1844, 0.8205, 0.0036], ["O", 0.0785, 0.3861, 0.8525], ["Ti", 0.0669, 0.4841, 0.4991], ["Ti", 0.5984, 0.0262, 0.3837], ["O", 0.4585, 0.8847, 0.678], ["N", 0.9879, 0.9228, 0.4168], ["N", 0.9771, 0.7035, 0.074], ["Ti", 0.7946, 0.3066, 0.1203], ["Ti", 0.7224, 0.0033, 0.1587], ["O", 0.0762, 0.346, 0.578], ["Ti", 0.9325, 0.7571, 0.4135], ["O", 0.9497, 0.7446, 0.7163], ["N", 0.7503, 0.1594, 0.1502], ["N", 0.8683, 0.3028, 0.2735], ["Ti", 0.1522, 0.2204, 0.5382], ["Si", 0.6899, 0.8141, 0.5435], ["O", 0.6782, 0.8829, 0.6667], ["O", 0.8049, 0.8697, 0.8758], ["Si", 0.5714, 0.8975, 0.7514], ["Ti", 0.914, 0.8854, 0.7678], ["Ti", 0.2483, 0.4546, 0.1533], ["Ti", 0.5026, 0.8875, 0.146], ["O", 0.2362, 0.9859, 0.7241], ["Ti", 0.0464, 0.2862, 0.2839], ["N", 0.4504, 0.5984, 0.4382], ["N", 0.1401, 0.3235, 0.1592], ["Ti", 0.6826, 0.5615, 0.1425], ["Ti", 0.8012, 0.1598, 0.3282], ["Si", 0.6094, 0.1507, 0.7687], ["O", 0.8808, 0.3176, 0.9922], ["Ti", 0.9869, 0.2702, 0.8965], ["O", 0.3782, 0.9347, 0.0853], ["O", 0.5148, 0.2007, 0.6868], ["O", 0.0821, 0.912, 0.2095], ["O", 0.3567, 0.3292, 0.8044], ["O", 0.6338, 0.599, 0.2833], ["O", 0.9694, 0.6248, 0.5145], ["N", 0.4579, 0.7802, 0.2639], ["O", 0.2295, 0.5145, 0.7357], ["O", 0.1971, 0.099, 0.154], ["N", 0.7897, 0.0013, 0.3031], ["O", 0.2036, 0.5275, 0.4736], ["N", 0.5733, 0.0041, 0.2262], ["O", 0.6656, 0.3847, 0.0642], ["O", 0.5764, 0.0237, 0.8149], ["O", 0.8166, 0.7842, 0.5157], ["Ti", 0.31, 0.8864, 0.643], ["N", 0.5473, 0.4647, 0.8906], ["O", 0.1036, 0.6099, 0.8856], ["Ti", 0.3932, 0.2845, 0.6565], ["Ti", 0.7396, 0.4685, 0.5711], ["O", 0.5835, 0.7959, 0.8467], ["O", 0.6704, 0.1668, 0.4039], ["O", 0.3902, 0.3795, 0.5332], ["O", 0.9302, 0.2028, 0.7651], ["O", 0.0603, 0.1769, 0.9895], ["O", 0.1545, 0.2464, 0.3851], ["O", 0.6215, 0.6966, 0.5563], ["O", 0.3728, 0.653, 0.9002], ["O", 0.6483, 0.2446, 0.8681], ["O", 0.8678, 0.7447, 0.2756], ["O", 0.4787, 0.2718, 0.9916], ["Si", 0.8709, 0.4413, 0.3169], ["Ti", 0.9488, 0.9761, 0.2516], ["O", 0.8856, 0.1336, 0.4917], ["N", 0.7466, 0.692, 0.07], ["O", 0.2668, 0.2322, 0.9871], ["N", 0.2655, 0.8569, 0.4867], ["Ti", 0.6972, 0.7969, 0.9509], ["O", 0.4381, 0.6254, 0.6653], ["Ti", 0.4549, 0.5459, 0.9724], ["Si", 0.3616, 0.313, 0.9423], ["Ti", 0.4817, 0.6236, 0.2755], ["Si", 0.5896, 0.3426, 0.95], ["N", 0.3558, 0.4882, 0.2643], ["O", 0.7926, 0.3341, 0.6154], ["O", 0.6381, 0.8907, 0.4457], ["O", 0.8096, 0.5725, 0.6657], ["Si", 0.1665, 0.2039, 0.0731], ["O", 0.0828, 0.7349, 0.3664], ["O", 0.7946, 0.481, 0.4259], ["Ti", 0.2275, 0.9513, 0.1073], ["Ti", 0.142, 0.8702, 0.3661], ["O", 0.0214, 0.5309, 0.689]]}, "run_times": ["r²SCAN and HSE06 on the channel's crystal in our DFT code (8 atoms): 26 s on 16 vCPUs (Intel Xeon).", "melt and quench of the insulator on the channel with PET-MAD, 10 runs (224 atoms): 439 to 985 s each on 16 vCPUs (AMD EPYC, Intel Xeon).", "r²SCAN relaxation of the stack in our DFT code, 10 runs (224 atoms): 109 to 257 s each on 16 vCPUs (AMD EPYC, Intel Xeon).", "melt, quench and vibrations of the glass with PET-MAD, on its energy's gradient, 6 runs (113 atoms): 3,133 to 3,794 s each on 4 vCPUs (AMD EPYC).", "r²SCAN relaxation of the glass in our DFT code, 6 runs (113 atoms): 239 to 993 s each on 16 vCPUs (AMD EPYC, Intel Xeon).", "levels of the glass in our DFT code, once with HSE06 and twice with dielectric-dependent PBE0, 6 runs (113 atoms): 463 to 808 s each on 16 vCPUs (Intel Xeon)."]}